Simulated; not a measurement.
{"title": "Diffusion of Zr through Mo₃Si, by Mo vacancies", "series": ["Guests in Mo₃Si, on the Mo site", "Zr in silicides, on a metal's site"], "method": "Plane-wave PAW DFT in our DFT code, in a neutral periodic cell of the ideal crystal, of fixed size, at 0 K, with no zero-point energy or spin–orbit coupling. The learned potential PET-MAD-S 1.6 proposed starting structures, and gives none of the values. r²SCAN relaxed them with quicker settings: a 2×2×2 k-mesh, a smearing of 0.2 eV, coarser grids, larger cores for a host's late metals, and plane waves that fade out around 390 eV. r²SCAN's energies are single points at those structures, on a 5×5×5 mesh (interpolated from a coarser one) with that cutoff at 450 eV and a search for lower electronic and magnetic states, and are extrapolated from a smearing of 0.1 eV to none. PBEsol, RPBE and optB86b-vdW gave single points on the coarse mesh, with spin only where r²SCAN has moments and with those structures stretched to each one's own lattice, and take r²SCAN's correction for the mesh.", "search": "The potential found 7 forms and tried 49 paths between them. r²SCAN then made 11 relaxations, screened the saddles that could matter by single points, and made 11 climbing-image elastic bands, from bent starts. No saddle's vibrations were calculated. The search allows one vacancy, within 4.6 Å of the guest, and at most one host atom on a wrong site, so it leaves out clusters of vacancies. This is diffusion through the perfect lattice, while in a real film grain boundaries are often much faster.", "definitions": "The migration barrier is the highest saddle of the lowest path found on which the guest can travel without end, over the defect's lowest form. The pair has to travel as a whole, so the vacancy must also get round the guest, or leave it and come back. A binding energy is positive where the two attract. The activation energies are the highest saddle over the lone guest on its site, with and without the cost of making the vacancy, and hold at low temperature while few guests are paired. But where a vacancy costs less than the binding energy, most guests on these sites are paired in equilibrium, so the one with equilibrium vacancies counts from the pair, and equals the migration barrier. Clusters aren't allowed for. A guest that prefers another sort of site has to pay that difference too. A removed host atom goes to a reservoir at either of two limits. Each is where the host meets that pure element (body-centred cubic Mo; diamond-cubic Si) or, if that comes first, where the other element's vacancies cost nothing. Each method has its own limits, which are named as in r²SCAN. These are outer bounds, which ignore antisites, the host's other compounds and any that the guest would form. A relaxation volume is by how much the defect would swell a free crystal, and directions are on the conventional cell's three axes.", "known_errors": "Against measurements, the main method's activation energies with equilibrium vacancies, taken at a pure element's chemical potential or midway between the two and not at these records' narrower limits, were 51% off on average (2.25 eV, and at worst 101% too high, for Mo in MoSi₂) for 10 cases in TiC, ZrC, NbC, NiAl, MoSi₂, TiSi₂, CoSi₂ and TiN, and 9 were too high. That misses our mark for the values. The other functionals erred alike. The cell's size and the search's limits explain a part. The rest, which wasn't tested, is probably that real samples are off stoichiometry, and diffuse by clusters of defects or along boundaries. So diffusion in a real film may be many decades faster. The barrier wasn't checked apart from the other terms. In tests, a final mesh 1.6 times as dense moved 9 barriers by 0.01 eV on average (0.4% of their size, and 0.03 eV at most), and 21 vacancies' formation energies by 0.03 eV on average (1.4% of their size, and 0.13 eV at most). Cells of twice the size moved 14 barriers by 0.09 eV on average (3.0% of their size, and 0.39 eV at most), and 12 vacancies' formation energies by 0.07 eV on average (2.3% of their size, and 0.29 eV at most). VASP in our DFT code's place moved 7 barriers by 0.01 eV on average (0.3% of their size, and 0.02 eV at most), and 4 vacancies' formation energies by 0.01 eV on average (0.3% of their size, and 0.02 eV at most). The search can miss a lower path or form. Of 53 routes that a test searched again, twice as hard and with other potentials, 4 ended with a saddle or a resting form over 0.1 eV lower, and 2 with one that much higher, by up to 23% of the barrier. Binding energies are less sure in proportion. The denser mesh moved 7 of them by 0.03 eV on average (9% of their size, and 0.06 eV at most), and the larger cells moved 10 by 0.04 eV (10%, and 0.14 eV at most).", "host": {"name": "Mo₃Si", "structure": "Cr₃Si type (A15)", "space_group": "Pm-3n (223)", "r²SCAN lattice constants, Å": [4.884, 4.884, 4.884], "r²SCAN bulk modulus, GPa": 264, "supercell": "128 sites, at least 13.81 Å from their images", "formation energy, eV per atom": {"r²SCAN": -0.33, "PBEsol": -0.37, "RPBE": -0.31, "optB86b-vdW": -0.31}, "r²SCAN mean Bader charges, e": {"Mo": 0.21, "Si": -0.62}, "r²SCAN chemical potentials, in eV from the pure elements'": {"Mo-rich": {"Mo": 0.0, "Si": -1.32}, "Si-rich": {"Mo": -0.44, "Si": 0.0}}}, "values": {"migration barrier, eV": {"r²SCAN": 3.73, "PBEsol": 3.62, "RPBE": 3.41, "optB86b-vdW": 3.45}, "vacancy's formation energy, eV": {"against pure Mo": {"r²SCAN": 2.22, "PBEsol": 2.33, "RPBE": 2.03, "optB86b-vdW": 2.16}, "Mo-rich": {"r²SCAN": 2.22, "PBEsol": 2.33, "RPBE": 2.03, "optB86b-vdW": 2.16}, "Si-rich": {"r²SCAN": 1.78, "PBEsol": 1.83, "RPBE": 1.62, "optB86b-vdW": 1.75}}, "activation energy with equilibrium vacancies, eV": {"Mo-rich": {"r²SCAN": 5.31, "PBEsol": 5.36, "RPBE": 4.83, "optB86b-vdW": 5.04}, "Si-rich": {"r²SCAN": 4.87, "PBEsol": 4.87, "RPBE": 4.42, "optB86b-vdW": 4.63}}, "binding energy of the lowest pair, eV": {"r²SCAN": 0.64, "PBEsol": 0.59, "RPBE": 0.61, "optB86b-vdW": 0.57}, "activation energy at a fixed concentration of vacancies, eV": {"r²SCAN": 3.09, "PBEsol": 3.03, "RPBE": 2.8, "optB86b-vdW": 2.88}, "r²SCAN binding energy of a pair 4.57 Å apart, partly with the quicker settings, eV": -0.05, "the path's highest hop that moves the guest": {"in which": "the guest moves 2.87 Å", "its top over the lowest pair, eV": {"r²SCAN": 3.6, "PBEsol": 3.5, "RPBE": 3.32, "optB86b-vdW": 3.38}}, "directions": "That barrier is for travel in all three dimensions.", "agreement": "r²SCAN, PBEsol, RPBE and optB86b-vdW put the migration barrier from 3.41 to 3.73 eV, a spread of 9% of r²SCAN's value."}, "rates": {"about": "Each is log₁₀ of a rate in s⁻¹, as ν exp(−E/kT) with that functional's energy. ν is 4.1 THz, the frequency in a sine-shaped well of the limiting hop's r²SCAN height, length and mass. That leaves out the entropy and the number of equivalent hops, which can add two or more decades, and an error of 0.1 eV is 0.75 decades at 400 °C.", "one pair's passages over the highest saddle": {"100 °C": {"r²SCAN": -37.7, "PBEsol": -36.3, "RPBE": -33.5, "optB86b-vdW": -34.0}, "400 °C": {"r²SCAN": -15.3, "PBEsol": -14.5, "RPBE": -12.9, "optB86b-vdW": -13.2}, "800 °C": {"r²SCAN": -4.9, "PBEsol": -4.4, "RPBE": -3.4, "optB86b-vdW": -3.6}}}, "the lowest form, in r²SCAN": {"form": "The guest is on a site of Mo, 0.41 Å from its centre. Empty site: Mo (2.0 Å from the guest).", "guest's nearest atoms' distances, Å": {"Si": [2.69, 2.69, 2.9, 2.9], "Mo": [2.76, 2.93, 2.93, 2.93, 2.93, 3.16, 3.16, 3.17, 3.17]}, "guest's Bader charge, e": 1.42, "guest's Bader volume, Å³": 13.8, "guest's moment, μB": 0.0, "relaxation volume, Å³": -0.8, "atoms around the guest (x y z from it, Å)": "Si -0.85 0.00 -2.56; Si -0.85 0.00 2.56; Mo 2.76 0.00 0.00; Si 1.60 2.42 0.00; Si 1.60 -2.42 0.00; Mo -0.81 2.54 -1.23; Mo -0.81 2.54 1.23; Mo -0.81 -2.54 -1.23; Mo -0.81 -2.54 1.23; Mo 1.59 1.23 -2.44; Mo 1.59 -1.23 -2.44; Mo 1.59 1.23 2.44; Mo 1.59 -1.23 2.44"}, "the highest saddle, in r²SCAN": {"on a hop in which": "an atom of Mo moves 3.02 Å", "that atom's nearest atoms' distances, Å": {"Si": [2.44, 2.45], "Mo": [2.45, 2.46, 2.54, 3.0, 3.05]}, "guest's nearest atoms' distances, Å": {"Mo": [2.49, 2.51, 2.93, 3.0, 3.03, 3.06, 3.07, 3.11, 3.11], "Si": [2.73, 2.73, 2.79, 2.83]}, "guest's Bader charge, e": 1.22, "guest's Bader volume, Å³": 12.8, "guest's moment, μB": 0.0, "relaxation volume, Å³": 3.3, "atoms around the guest (x y z from it, Å)": "Mo 2.49 -0.07 -0.13; Mo -2.51 -0.07 -0.11; Si -1.41 -0.28 2.32; Si 1.25 2.43 -0.12; Si 1.22 -2.51 -0.08; Si -1.24 -0.06 -2.54; Mo 1.21 -1.13 2.42; Mo -1.26 2.41 -1.27; Mo -1.34 2.42 1.24; Mo 1.22 1.15 -2.56; Mo -1.26 -2.57 1.12; Mo 1.21 -1.28 -2.56; Mo -1.24 -2.52 -1.33"}, "path": {"about": "Energies here are r²SCAN's with the quicker settings, over form A, which is the lowest with the final ones. These hops can be repeated without end, and each round advances the guest by 2.44 Å along [1 0 0] on average.", "forms": {"A": {"energy, eV": 0.0, "form": "The guest is on a site of Mo, 0.41 Å from its centre. Empty site: Mo (2.0 Å from the guest)."}, "B": {"energy, eV": 0.69, "form": "The guest is on a site of Mo, 0.03 Å from its centre. Empty site: Mo (4.5 Å from the guest)."}, "C": {"energy, eV": 0.83, "form": "The guest is on a site of Mo, 0.06 Å from its centre. Empty site: Mo (2.9 Å from the guest)."}}, "hops": [{"from": "B", "to": "C", "in which": "an atom of Mo moves 3.02 Å", "top, eV": 3.73}, {"from": "C", "to": "C", "in which": "the guest moves 2.87 Å", "top, eV": 3.62}, {"from": "C", "to": "C", "in which": "an atom of Mo moves 2.18 Å", "top, eV": 2.35}, {"from": "C", "to": "C", "in which": "the guest moves 2.87 Å", "top, eV": 3.62}, {"from": "C", "to": "B", "in which": "an atom of Mo moves 2.06 Å", "top, eV": 2.09}]}, "run_times": ["r²SCAN relaxation of the perfect supercell, in our DFT code (128 atoms): 153 s on 16 vCPUs (Intel Xeon).", "r²SCAN single points at the full cutoff, on the fine mesh with a search for lower electronic states, and on the coarse mesh, in our DFT code, 7 runs (127 to 128 atoms): 41 to 62 s each on one H100.", "single points in PBEsol, RPBE, optB86b-vdW, in our DFT code, 4 runs (127 to 128 atoms): 12 to 29 s each on one H100.", "relaxations of a reference crystal or molecule in each functional, in our DFT code, 8 runs (1 to 8 atoms): 5 to 21 s each on 8 vCPUs (AMD EPYC).", "a search for forms and paths with the learned potential PET-MAD-S 1.6, which only proposes structures (127 atoms): 1,066 s on 8 vCPUs (AMD EPYC).", "a stretch of the search for the lowest path, which is many r²SCAN relaxations and elastic bands, in our DFT code (127 atoms): 303 s on one H100.", "a search for single sites' forms with the learned potential PET-MAD-S 1.6, which only proposes structures, 2 runs (127 to 128 atoms): 67 to 691 s each on 4 vCPUs (AMD EPYC, Intel Xeon).", "r²SCAN relaxations of one site, in our DFT code, 2 runs (127 to 128 atoms): 131 to 190 s each on 8 vCPUs (AMD EPYC, AMD EPYC 9755)."]}